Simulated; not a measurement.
{"material": "amorphous SiO₂/largely crystalline HfO₂ with an oxide layer of Sn", "family": "dipole layers between amorphous silica and largely crystalline hafnia", "design": {"dopant": "Sn", "codopant": null, "share": 50}, "added_cations_1e14_per_cm2": {"Sn": 7.26}, "method": "Learned potentials made this structure. NEP89 quenched the two films, and PET-MAD relaxed them, and then, with every mass set to 25 u, melted the middle of the stack at 5000 K, held it at 3200 K for 4.5 ps, cooled it to 1400 K in 9 ps and then to 100 K, and relaxed it. r²SCAN at 500 eV (PAW, Γ point, dipole correction) then relaxed it for up to 12 steps, towards 0.12 eV/Å. Atoms tagged 0 stayed where the potentials put them, and those tagged 2 moved as one body. The undoped stacks' and crystalline oxides' values were calculated beforehand in the DFT code, with the same PAW files. A threshold shift is the vacuum step of a blank, which is the same stack with a layer of HfO₂, less this stack's.", "check_against_measurements": "This method missed its check: for six elements, differences between mean shifts were 0.32 V off, where 0.25 was allowed and predicting no change gives 0.44. That supports a large change's direction, and not its size. The other quantities are unchecked. No measured shift was compared for Sn.", "limits": "There is no silicon channel, gate metal or fixed charge, and the layer was put at the interface by hand. The potentials have no explicit long-range electrostatics. PET-MAD's energies favour large dipoles more than r²SCAN's do, so it probably exaggerates differences between layers. The slab's free faces can set its gap. The melt's height is fixed by an assumed volume for each oxide, which the added thickness mostly repeats.", "note": "This is one small glass. Its step scatters from glass to glass by 0.6 to 1.2 V, depending on the layer, so only the mean of many is a prediction. A state's shares are as the DFT code divides it among the atoms, and another division would give other shares.", "zero_of_the_shifts": "The blank only adds HfO₂ to HfO₂, which should shift nothing, yet its vacuum step lies 0.26 ± 0.05 V from that of the stack with no layer, for an unknown cause. So the zero of these shifts is unsure by about that much, and those from the blank were mostly more negative than the measured ones. This layer's mean shift is negative from the blank and positive from the stack with no layer, so the calculation doesn't show which way it moves a threshold.", "threshold_shift_of_all_cells_V": {"mean": -0.005, "standard_error": 0.066, "cells": 121, "mean_from_the_stack_with_no_layer": 0.246}, "r2SCAN": {"vacuum_step_hafnia_less_silica_eV": -1.767, "slab_gap_eV": 3.224, "highest_filled_state_shares": {"O": 0.96, "Si": 0.0, "Hf": 0.02, "Sn": 0.02}, "lowest_empty_state_shares": {"O": 0.58, "Si": 0.02, "Hf": 0.04, "Sn": 0.35}, "threshold_shift_V": 0.174, "largest_force_left_eV_per_angstrom": 0.118, "dopants": {"Sn": {"effective_coordination_number": 5.31, "oxygen_bond_angstrom": 2.046, "share_of_its_oxygens_on_Si": 0.25, "share_of_its_oxygens_on_Hf": 0.72}}, "Si_O_Si_bridges": 43, "oxygens_on_one_Si": 10, "O_O_bonds": 0}, "structure_from_the_learned_potentials": {"cell_angstrom": [10.5, 10.5, 29.0], "elements": "O O O Si O O Si O O Si Si Si O O Si Si O Si O Si O Si Si Si O O Si O Si O O O Si Si O O Si O O Si O O Si O O O O O O O O O O Si O Si Si O O Si O O O O O O O O Si O O O O O O O Hf Hf Hf Hf Hf Hf O Hf O Hf O O O O Hf O Hf O O O Hf O O Hf O O O O O O Hf Hf O O O O Hf Hf O O O O O O O O O O Hf O O O O O Hf Hf Hf Hf O Hf O Hf O O O O O Hf Sn O O Sn Sn O Sn O Sn O O O O O O Sn O O O O Sn Sn O O", "tags": "100100001000001110111101111100100010100001000010111100110001100001110101211222212111111212221122221122111111212121212111212221212211222212121221111111111111111111111111", "positions_angstrom": [[4.613, 9.97, 11.866], [1.394, 6.51, 7.296], [8.62, 4.161, 5.039], [0.797, 9.0, 10.587], [8.257, 10.079, 8.579], [5.277, 7.773, 5.511], [3.845, 8.242, 6.079], [9.301, 0.424, 6.477], [5.253, 8.473, 9.875], [4.896, 7.31, 8.789], [1.675, 0.043, 8.665], [8.517, 4.153, 8.167], [9.757, 8.275, 7.21], [2.667, 0.768, 7.628], [8.445, 9.633, 10.168], [8.618, 3.265, 13.119], [3.905, 7.956, 14.645], [6.628, 7.547, 6.365], [4.353, 6.112, 9.684], [4.732, 0.674, 12.996], [3.912, 2.022, 9.701], [8.038, 8.149, 12.524], [4.367, 3.67, 6.082], [5.841, 9.17, 11.19], [9.97, 10.001, 10.599], [8.44, 8.143, 10.924], [7.073, 3.758, 10.593], [1.124, 2.239, 14.435], [2.022, 5.938, 5.914], [6.277, 7.185, 7.932], [7.051, 10.224, 10.803], [3.202, 4.806, 5.947], [3.911, 0.792, 6.617], [8.727, 9.536, 7.128], [7.776, 2.89, 11.768], [3.847, 7.892, 7.683], [1.205, 3.102, 13.066], [3.892, 2.138, 5.659], [4.679, 3.568, 7.671], [0.535, 7.675, 8.017], [0.061, 2.708, 6.208], [8.507, 2.2, 14.427], [7.195, 4.681, 5.709], [7.486, 8.92, 6.297], [1.434, 8.998, 8.261], [0.747, 5.16, 5.197], [1.966, 2.3, 11.831], [3.81, 9.864, 5.836], [0.345, 7.599, 9.691], [6.402, 2.706, 9.531], [8.508, 9.474, 13.433], [4.538, 2.093, 12.252], [7.202, 4.192, 7.247], [10.064, 4.243, 5.859], [8.967, 7.094, 13.397], [4.482, 5.394, 11.164], [5.148, 2.332, 8.6], [7.341, 6.294, 5.648], [0.371, 0.977, 8.463], [3.432, 2.59, 11.161], [1.937, 10.197, 10.213], [2.702, 7.331, 5.324], [9.688, 4.899, 7.31], [8.979, 2.593, 8.284], [5.714, 4.137, 5.231], [4.035, 6.276, 12.456], [3.457, 4.182, 11.015], [8.152, 4.612, 9.673], [9.943, 1.676, 7.332], [2.696, 2.066, 19.549], [5.21, 1.019, 7.613], [1.331, 7.203, 17.788], [9.98, 0.832, 23.961], [10.288, 1.963, 19.848], [6.963, 4.732, 16.374], [1.231, 3.225, 21.945], [2.983, 4.642, 22.426], [1.231, 1.98, 23.533], [8.236, 7.224, 23.536], [10.126, 6.08, 17.725], [6.483, 4.643, 22.426], [8.473, 3.054, 19.954], [8.309, 9.473, 18.267], [8.221, 8.093, 19.754], [3.061, 7.146, 19.604], [0.856, 0.923, 15.787], [7.248, 1.502, 16.644], [8.242, 8.474, 21.954], [8.153, 6.682, 18.172], [1.232, 5.753, 22.146], [9.983, 9.888, 22.439], [1.234, 8.474, 21.953], [1.207, 3.439, 19.831], [4.609, 9.482, 18.123], [9.986, 8.521, 23.915], [2.982, 8.522, 23.909], [8.232, 1.977, 23.531], [2.98, 3.275, 23.901], [9.912, 9.582, 20.334], [6.571, 5.398, 18.336], [9.981, 3.273, 23.906], [4.731, 0.504, 22.142], [9.491, 10.139, 15.743], [6.403, 6.935, 19.924], [6.442, 9.559, 20.139], [10.088, 7.133, 19.636], [4.805, 8.202, 19.762], [2.964, 5.82, 17.919], [4.734, 5.757, 22.138], [7.886, 1.32, 19.211], [6.48, 3.274, 23.897], [1.235, 4.664, 18.201], [2.98, 9.891, 22.435], [6.503, 0.17, 18.169], [2.987, 6.08, 23.954], [4.61, 4.513, 18.34], [8.234, 0.5, 22.147], [5.054, 6.955, 17.678], [1.096, 9.963, 18.413], [2.962, 4.436, 20.354], [2.982, 0.834, 23.957], [1.399, 8.512, 11.986], [1.23, 0.502, 22.148], [4.729, 3.23, 21.943], [6.482, 9.891, 22.434], [9.981, 4.434, 20.38], [6.484, 6.08, 23.953], [7.953, 4.608, 13.656], [8.238, 3.225, 21.945], [8.234, 5.753, 22.142], [7.661, 0.296, 14.951], [4.533, 3.171, 19.802], [4.73, 1.98, 23.527], [4.735, 7.226, 23.532], [9.983, 6.078, 23.958], [9.984, 4.64, 22.431], [10.024, 1.79, 17.148], [1.234, 7.225, 23.537], [3.034, 9.662, 20.25], [6.485, 8.522, 23.906], [5.044, 1.467, 18.82], [4.733, 8.479, 21.95], [6.48, 0.834, 23.955], [1.257, 8.304, 19.652], [5.347, 8.056, 16.018], [3.466, 0.277, 13.922], [3.167, 5.608, 16.008], [10.103, 8.475, 14.609], [3.11, 0.379, 18.55], [1.013, 9.898, 14.433], [2.564, 9.063, 13.522], [6.38, 9.743, 16.25], [2.869, 6.022, 14.113], [1.441, 7.421, 14.255], [6.498, 4.062, 20.134], [6.008, 4.811, 11.22], [6.138, 0.624, 13.744], [2.553, 0.942, 16.756], [6.781, 7.27, 14.989], [9.748, 0.378, 18.724], [8.364, 4.092, 18.302], [1.939, 4.482, 13.394], [9.631, 4.688, 16.069], [6.412, 8.156, 12.355], [8.169, 5.902, 15.096], [8.444, 3.112, 16.474], [10.156, 3.344, 12.639], [9.592, 7.169, 16.025]]}, "structure_after_r2SCAN": {"cell_angstrom": [10.5, 10.5, 29.0], "elements": "O O O Si O O Si O O Si Si Si O O Si Si O Si O Si O Si Si Si O O Si O Si O O O Si Si O O Si O O Si O O Si O O O O O O O O O O Si O Si Si O O Si O O O O O O O O Si O O O O O O O Hf Hf Hf Hf Hf Hf O Hf O Hf O O O O Hf O Hf O O O Hf O O Hf O O O O O O Hf Hf O O O O Hf Hf O O O O O O O O O O Hf O O O O O Hf Hf Hf Hf O Hf O Hf O O O O O Hf Sn O O Sn Sn O Sn O Sn O O O O O O Sn O O O O Sn Sn O O", "tags": "100100001000001110111101111100100010100001000010111100110001100001110101211222212111111212221122221122111111212121212111212221212211222212121221111111111111111111111111", "positions_angstrom": [[4.568, 10.044, 11.718], [1.394, 6.51, 7.296], [8.62, 4.161, 5.039], [0.833, 8.919, 10.518], [8.257, 10.079, 8.579], [5.277, 7.773, 5.511], [3.845, 8.242, 6.079], [9.301, 0.424, 6.477], [5.23, 8.526, 9.803], [4.896, 7.31, 8.789], [1.675, 0.043, 8.665], [8.517, 4.153, 8.167], [9.757, 8.275, 7.21], [2.667, 0.768, 7.628], [8.433, 9.573, 10.141], [8.535, 3.095, 12.958], [3.716, 7.85, 14.543], [6.628, 7.547, 6.365], [4.366, 6.118, 9.68], [4.601, 0.662, 12.912], [3.935, 1.98, 9.69], [7.918, 8.003, 12.365], [4.367, 3.67, 6.082], [5.801, 9.214, 11.117], [9.959, 9.853, 10.645], [8.314, 8.031, 10.769], [7.052, 3.718, 10.54], [1.074, 2.185, 14.232], [2.022, 5.938, 5.914], [6.277, 7.185, 7.932], [7.078, 10.21, 10.813], [3.202, 4.806, 5.947], [3.911, 0.792, 6.617], [8.727, 9.536, 7.128], [7.681, 2.713, 11.638], [3.847, 7.892, 7.683], [1.09, 3.055, 12.869], [3.892, 2.138, 5.659], [4.679, 3.568, 7.671], [0.535, 7.675, 8.017], [0.061, 2.708, 6.208], [8.472, 1.984, 14.228], [7.195, 4.681, 5.709], [7.486, 8.92, 6.297], [1.434, 8.998, 8.261], [0.747, 5.16, 5.197], [1.862, 2.285, 11.635], [3.81, 9.864, 5.836], [0.327, 7.539, 9.651], [6.427, 2.685, 9.459], [8.434, 9.308, 13.285], [4.372, 2.128, 12.287], [7.202, 4.192, 7.247], [10.064, 4.243, 5.859], [8.782, 6.923, 13.248], [4.456, 5.343, 11.117], [5.148, 2.332, 8.6], [7.341, 6.294, 5.648], [0.371, 0.977, 8.463], [3.365, 2.585, 11.088], [1.906, 10.2, 10.218], [2.702, 7.331, 5.324], [9.688, 4.899, 7.31], [8.979, 2.593, 8.284], [5.714, 4.137, 5.231], [4.008, 6.177, 12.428], [3.405, 4.167, 10.894], [8.147, 4.603, 9.68], [9.943, 1.676, 7.332], [2.539, 1.67, 19.203], [5.21, 1.019, 7.613], [1.202, 6.855, 17.524], [9.816, 0.426, 23.611], [10.128, 1.538, 19.514], [6.806, 4.414, 16.111], [1.067, 2.819, 21.596], [2.82, 4.236, 22.077], [1.067, 1.574, 23.183], [8.073, 6.818, 23.186], [9.995, 5.747, 17.462], [6.319, 4.238, 22.076], [8.323, 2.638, 19.631], [8.141, 9.08, 17.949], [8.073, 7.709, 19.439], [2.907, 6.755, 19.358], [0.706, 0.792, 15.478], [7.134, 1.241, 16.413], [8.078, 8.068, 21.604], [7.996, 6.303, 17.894], [1.069, 5.347, 21.796], [9.82, 9.483, 22.089], [1.07, 8.068, 21.603], [1.032, 3.017, 19.479], [4.435, 9.067, 17.68], [9.823, 8.115, 23.566], [2.818, 8.117, 23.559], [8.068, 1.572, 23.181], [2.816, 2.869, 23.552], [9.766, 9.204, 19.975], [6.408, 5.026, 18.084], [9.817, 2.868, 23.557], [4.568, 0.098, 21.793], [9.413, 9.92, 15.643], [6.269, 6.539, 19.692], [6.246, 9.179, 19.778], [9.942, 6.758, 19.356], [4.668, 7.791, 19.43], [2.809, 5.42, 17.722], [4.57, 5.351, 21.788], [7.746, 0.902, 18.921], [6.316, 2.868, 23.547], [1.071, 4.298, 17.886], [2.816, 9.485, 22.086], [6.373, -0.161, 17.861], [2.823, 5.674, 23.605], [4.468, 4.106, 18.009], [8.07, 0.095, 21.797], [4.94, 6.602, 17.514], [0.967, 9.596, 18.091], [2.792, 4.045, 19.981], [2.818, 0.428, 23.608], [1.597, 8.276, 11.78], [1.066, 0.096, 21.798], [4.566, 2.825, 21.593], [6.318, 9.486, 22.085], [9.825, 4.023, 20.034], [6.32, 5.675, 23.604], [7.83, 4.413, 13.49], [8.074, 2.819, 21.595], [8.071, 5.348, 21.793], [7.54, 0.081, 14.726], [4.368, 2.774, 19.465], [4.567, 1.574, 23.177], [4.571, 6.821, 23.183], [9.819, 5.673, 23.609], [9.82, 4.234, 22.081], [9.908, 1.6, 16.884], [1.07, 6.82, 23.188], [2.915, 9.28, 19.882], [6.321, 8.117, 23.557], [4.862, 1.051, 18.507], [4.569, 8.073, 21.601], [6.316, 0.428, 23.606], [1.103, 7.942, 19.343], [5.141, 7.833, 15.914], [3.363, 0.164, 13.824], [3.075, 5.398, 15.799], [9.978, 8.281, 14.47], [2.947, -0.009, 18.192], [0.774, 9.818, 14.049], [2.452, 8.976, 13.409], [6.302, 9.464, 15.951], [2.738, 5.929, 13.959], [1.282, 7.323, 14.153], [6.327, 3.662, 19.824], [5.971, 4.738, 11.185], [6.024, 0.594, 13.63], [2.384, 0.65, 16.446], [6.482, 6.948, 14.84], [9.605, -0.014, 18.307], [8.18, 3.729, 18.031], [1.734, 4.481, 13.175], [9.475, 4.462, 15.826], [6.297, 8.13, 12.26], [7.976, 5.712, 14.924], [8.302, 2.872, 16.188], [10.043, 3.228, 12.439], [9.412, 6.96, 15.846]]}, "run_times": ["melt and quench of 2 cells with the learned potential PET-MAD, 64 runs (168 atoms): 2,210 to 6,397 s each on 4 vCPUs (AMD EPYC, Intel Xeon).", "r²SCAN relaxation, 126 runs (168 atoms): 108 to 1,826 s each on 16 vCPUs (AMD EPYC, Intel Xeon).", "HSE06 single point, 4 runs (168 atoms): 455 to 894 s each on 16 vCPUs (AMD EPYC, Intel Xeon)."]}